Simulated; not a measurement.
{"formula": "Nb4SnC2As", "space_group": "P-6m2", "property": "relaxed structure and formation energy", "method": {"name": "r²SCAN", "program": "dft", "known_error": "On alloys and other crystals with few anions or none in our tests, it missed measured formation enthalpies by 0.05 eV per atom and volumes by 1.5% on average. Its competing phases and elements may have used any of our builds. Put on one zero, their energies agreed within 0.13 meV per atom in nine of ten, but about one magnetic run in fifty ended in another state."}, "notes": ["A learned potential took the relaxation's first steps, and DFT finished it. No distortion of lower symmetry was looked for, except any that an order of spins or orbitals brings, so the crystal may be unstable against one.", "The values with spin–orbit coupling rest on a further run, with no atom moved. All the others leave it out.", "The hull is built from a list of measured and predicted phases of these elements, in the same method. Most of those were relaxed by a learned potential and then loosely by DFT, which in a few left the potential's cell as it was.", "In our tests the cohesive energies of 22 transition metals missed by 0.4 eV per atom on average, and a compound carries its elements' errors in proportion.", "The states at the Fermi level are averaged over about 0.1 eV.", "A label such as Nb1 counts that element's sites, in the structure's order.", "Our list of phases has no other structure of this formula, so none was compared.", "r²SCAN puts grey tin, the reference for Sn, about 0.1 eV per atom too far below white tin, the metal (against the real difference in Mehl et al., arXiv:2010.07168). So a metal's formation energy can be about 0.1 eV too high for each Sn atom, as our fit to measured intermetallics also finds, with a wide scatter. That changes its energy above the hull only where elemental Sn is a competing phase."], "structure": {"cell": {"a": 3.305, "c": 12.823}, "sites": [["Nb", "2g", 0, 0, 0.3557], ["Nb", "2h", "1/3", "2/3", 0.1793], ["Sn", "1a", 0, 0, 0], ["C", "2i", "2/3", "1/3", 0.2647], ["As", "1d", "1/3", "2/3", 0.5]], "relaxed_in": "r²SCAN", "before_relaxation": {"source": "a calculated one from the Open Quantum Materials Database", "space_group": "P-6m2", "cell": {"a": 3.292, "c": 13.066}, "sites": [["Nb", "2g", 0, 0, 0.3558], ["Nb", "2h", "1/3", "2/3", 0.1789], ["Sn", "1a", 0, 0, 0], ["C", "2i", "2/3", "1/3", 0.2648], ["As", "1d", "1/3", "2/3", 0.5]]}}, "values": {"formation_energy_eV_per_atom": -0.621, "energy_above_hull_meV_per_atom": 5, "cohesive_energy_eV_per_atom": 6.51, "band_gap_eV": 0.0, "states_at_fermi_level_per_eV_per_atom": 0.46, "unenhanced_sommerfeld_coefficient_mJ_per_K2_per_mol_of_atoms": 1.09, "density_g_per_cm3": 8.07, "volume_Å3_per_atom": 15.16, "magnetic_order": "none", "formation_energy_with_spin_orbit_eV_per_atom": -0.622, "band_gap_with_spin_orbit_eV": 0.0, "states_at_fermi_level_with_spin_orbit_per_eV_per_atom": 0.46, "dimensions_of_bonding": 3, "is_polar": false, "nearest_neighbours_Å": {"Nb–C": 2.2, "Nb–As": 2.66, "Nb–Sn": 2.99}, "neighbours": {"Nb1": "3 C at 2.24 Å, 3 As at 2.66 Å and 9 Nb (3 at 2.96 and 6 at 3.30 Å) [NbC₃As₃ octahedron, angles 77 to 95°]", "Nb2": "3 C at 2.20 Å, 9 Nb (3 at 2.96 and 6 at 3.30 Å) and 3 Sn at 2.99 Å", "Sn": "6 Nb at 2.99 Å and 6 Sn at 3.30 Å [anticuboctahedron]", "C": "6 Nb (3 at 2.20 and 3 at 2.24 Å)", "As": "6 Nb at 2.66 Å"}, "lowest_mixture_of_other_formulas": [{"formula": "Nb2SnC", "space_group": "P6_3/mmc", "share_of_atoms": 0.438, "formation_energy_eV_per_atom": -0.486, "structure_is_from": "the Materials Project"}, {"formula": "Nb3CAs2", "space_group": "P6_3/mmc", "share_of_atoms": 0.375, "formation_energy_eV_per_atom": -0.782, "structure_is_from": "our own calculations"}, {"formula": "Nb6C5", "space_group": "C2/m", "share_of_atoms": 0.172, "formation_energy_eV_per_atom": -0.699, "structure_is_from": "the Materials Project"}, {"formula": "Sn", "share_of_atoms": 0.016}], "energy_above_that_mixture_meV_per_atom": 5}, "notes_on_the_results": {"notes": ["Through its 3 C and 3 As, Nb1 shares a face with 1 Nb, edges with 9 Nb, and corners with 9 Nb (Nb–C/As–Nb 138 to 178°). Through its 3 C, Nb2 shares edges with 3 Nb, and corners with 9 Nb (Nb–C–Nb 97 to 178°). That count leaves out Sn.", "The formation energy is relative to bcc Nb, grey Sn, graphite and black As (not its usual form).", "No lower state came from starting with parallel or opposed spins."]}, "run_times": {"relaxation_and_ground_state": ["The learned potential PET-MAD, first guess at the structure, which DFT may not use (8 atoms): 11 s on 4 vCPUs (Intel Xeon).", "r²SCAN single point, 10 runs: from 9 s (8 atoms, 363 k-points, light settings) to 41 s (16 atoms, 242 k-points, spin-polarised, light settings) on 4 vCPUs (AMD EPYC), summing to 2.7 min.", "r²SCAN single point, 2 runs (16 atoms, 288 k-points, spin-polarised, light settings): 20 to 21 s each on 16 vCPUs (AMD EPYC).", "r²SCAN relaxation (8 atoms, 363 k-points, 5 steps): 19 s on 4 vCPUs (AMD EPYC).", "r²SCAN relaxation (8 atoms, 900 k-points, 5 steps): 19 s on 16 vCPUs (AMD EPYC).", "r²SCAN single point with band energies (8 atoms, 432 k-points, bands at 150 k-points): 23 s on 4 vCPUs (AMD EPYC).", "r²SCAN single point with density of states (8 atoms, 243 k-points, 1,944-point k-mesh for the density of states): 21 s on 4 vCPUs (AMD EPYC).", "r²SCAN+SOC single point with density of states (8 atoms, 243 k-points, 1,944-point k-mesh for the density of states): 17 s on 16 vCPUs (AMD EPYC).", "Together these used 36 vCPU-minutes."]}}